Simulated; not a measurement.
{"formula": "Cs4RbK3I8", "space_group": "R-3m", "property": "relaxed structure and formation energy", "method": {"name": "r²SCAN+rVV10", "program": "our DFT code"}, "notes": ["A learned potential took the relaxation's first steps, and DFT finished it. No distortion of lower symmetry was looked for, except any that an order of spins or orbitals brings, so the crystal may be unstable against one.", "The values with spin–orbit coupling rest on a further run, with no atom moved. All the others leave it out. In our tests on six compounds, our DFT code and VASP differed by 0.01 eV per atom on average in the coupling's effect on the formation energy.", "The hull is built from a list of measured and predicted phases of these elements, in the same method. Most of those were relaxed by a learned potential and then loosely by DFT, which in a few left the potential's cell as it was.", "A label such as Cs1 counts that element's sites, in the structure's order.", "The formation energy is relative to bcc Cs, bcc Rb, bcc K and solid I₂.", "Our list of phases has no other structure of this formula, so none was compared.", "The gap of a halide in r²SCAN+rVV10 is typically 25 to 35% too narrow, by our tests.", "With spin–orbit coupling a gap in r²SCAN+rVV10 is usually too narrow, so it needn't be nearer the real one than the gap without."], "caution": "Some of these results are doubtful; see the notes after them.", "structure": {"cell": {"a": 10.375, "c": 25.814}, "sites": [["Cs", "3a", 0, 0, 0], ["Cs", "9e", 0.5, 0, 0], ["Rb", "3b", 0, 0, 0.5], ["K", "9d", 0.5, 0, 0.5], ["I", "6c", 0, 0, 0.2414], ["I", "18h", 0.1639, 0.8361, 0.0909]], "relaxed_in": "r²SCAN+rVV10", "before_relaxation": {"source": "a calculated one from the Alexandria database", "space_group": "R-3m", "cell": {"a": 10.648, "c": 26.18}, "sites": [["Cs", "3a", 0, 0, 0], ["Cs", "9e", 0.5, 0, 0], ["Rb", "3b", 0, 0, 0.5], ["K", "9d", 0.5, 0, 0.5], ["I", "6c", 0, 0, 0.2422], ["I", "18h", 0.1641, 0.8359, 0.0903]]}}, "values": {"formation_energy_eV_per_atom": -1.722, "energy_above_hull_meV_per_atom": 27, "cohesive_energy_eV_per_atom": 2.87, "band_gap_eV": 4.42, "density_g_per_cm3": 3.62, "volume_Å3_per_atom": 50.13, "magnetic_order": "none", "formation_energy_with_spin_orbit_eV_per_atom": -1.709, "band_gap_with_spin_orbit_eV": 4.11, "dimensions_of_bonding": 3, "is_polar": false, "nearest_neighbours_Å": {"K–I": 3.56, "Rb–I": 3.62, "Cs–I": 3.77}, "neighbours": {"Cs1": "6 I at 3.77 Å [CsI₆ octahedron, angles 85 to 95°]", "Cs2": "6 I (2 at 3.82 and 4 at 3.83 Å) [CsI₆ octahedron, angles 85 to 95°]", "Rb": "6 I at 3.62 Å [RbI₆ octahedron, angles 86 to 94°]", "K": "6 I at 3.56 Å [KI₆ octahedron, angles 86 to 94°]", "I1": "3 K at 3.56 Å and 3 Cs at 3.82 Å", "I2": "2 K at 3.56 Å, 1 Rb at 3.62 Å and 3 Cs (1 at 3.77 and 2 at 3.83 Å)"}, "lowest_mixture_of_other_formulas": [{"formula": "CsI", "space_group": "Pm-3m", "share_of_atoms": 0.5, "formation_energy_eV_per_atom": -1.802, "structure_is_from": "the Materials Project"}, {"formula": "KI", "space_group": "Fm-3m", "share_of_atoms": 0.375, "formation_energy_eV_per_atom": -1.693, "structure_is_from": "the Materials Project"}, {"formula": "RbI", "space_group": "Fm-3m", "share_of_atoms": 0.125, "formation_energy_eV_per_atom": -1.71, "structure_is_from": "the Materials Project"}], "energy_above_that_mixture_meV_per_atom": 27}, "notes_on_the_results": {"notes": ["No moments survive from a start with parallel spins.", "Whether the band gap is direct is left open, since the calculated cell is nearly 4 copies of a smaller one, whose bands it folds together."], "on_the_method": {"known_error": "On compounds with a large volume per atom in our tests, it missed measured formation enthalpies by 0.06 eV per atom and volumes by 1.7% on average. Its competing phases and elements may have used any of our builds. Put on one zero, their energies agreed within 0.13 meV per atom in nine of ten, but about one magnetic run in fifty ended in another state."}}, "run_times": {"relaxation_and_ground_state": ["The learned potential PET-MAD, first guess at the structure, which DFT may not use (16 atoms): 12 s on 4 vCPUs (Intel Xeon).", "Our DFT code, r²SCAN+rVV10 single point, 2 runs (16 atoms): 18 s (2×2×2 k-mesh) and 37 s (16 k-points, spin-polarised) on 4 vCPUs (Intel Xeon).", "Our DFT code, r²SCAN+rVV10 relaxation, 2 runs (16 atoms): 11 s (16 k-points, 5 steps) and 11 s (4×4×4 k-mesh, 2 steps) on 16 vCPUs (Intel Xeon).", "Our DFT code, r²SCAN+rVV10 single point with band energies (16 atoms, 16 k-points, bands at 13 k-points): 12 s on 16 vCPUs (Intel Xeon).", "Our DFT code, r²SCAN+rVV10 single point with band energies (16 atoms, 16 k-points, bands at 3 k-points): 23 s on 4 vCPUs (Intel Xeon).", "Our DFT code, r²SCAN+rVV10+SOC single point with band energies, 2 runs (16 atoms, 2×2×2 k-mesh): 17 s (with a search for the band edges over many further k-points) and 26 s (bands at 7 k-points) on 16 vCPUs (Intel Xeon).", "Together these used 27 vCPU-minutes."]}}